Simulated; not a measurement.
{"formula": "AgBi6O4(AsO4)4", "space_group": "P-1", "property": "band gap and magnetic moments under pressure", "method": {"name": "r²SCAN, from cells of slightly less and more volume with the shape and atoms relaxed, at 0 K", "program": "dft", "known_error": "In our tests of r²SCAN on nine mostly stiff crystals without moments, the gap's dE/d ln V was on average 1.0 eV from the measured one and its dE/dP 7 meV per GPa, though a soft crystal's error per GPa can be many times that, and those tests say nothing of a magnet's slopes."}, "notes": ["The slopes leave out spin–orbit coupling, which can change them.", "The remaining notes are on the crystal's structure and ground state.", "r²SCAN can choose the wrong magnetic order, or give one to a crystal that really has none."], "caution": "Some of these results are doubtful; see the notes after them.", "structure": {"cell": {"a": 7.044, "b": 7.672, "c": 9.48, "alpha": 105.56, "beta": 95.73, "gamma": 111.47}, "sites": [["Ag", "1a", 0, 0, 0], ["Bi", "2i", 0.1985, 0.7146, 0.6749], ["Bi", "2i", 0.3475, 0.1354, 0.5144], ["Bi", "2i", 0.4275, 0.7819, 0.0697], ["As", "2i", 0.0607, 0.2643, 0.7696], ["As", "2i", 0.3438, 0.393, 0.243], ["O", "2i", 0.0698, 0.8162, 0.4115], ["O", "2i", 0.1062, 0.2162, 0.2363], ["O", "2i", 0.094, 0.8262, 0.117], ["O", "2i", 0.1584, 0.5152, 0.8333], ["O", "2i", 0.2499, 0.1768, 0.7581], ["O", "2i", 0.3491, 0.9059, 0.8914], ["O", "2i", 0.3736, 0.3454, 0.0648], ["O", "2i", 0.3442, 0.6192, 0.313], ["O", "2i", 0.4487, 0.9638, 0.6257], ["O", "2i", 0.4624, 0.6163, 0.6409]], "relaxed_in": "r²SCAN", "starting_structure": "a guess, made by putting other elements into another crystal's structure, and relaxing or resizing it with learned potentials"}, "values": {"gap_slope_with_pressure_meV_per_GPa": -10.7, "gap_slope_with_log_volume_eV": 0.63, "least_direct_gap_slope_with_log_volume_eV": null, "log_moment_slope_with_log_volume": null, "hydrostatic_bulk_modulus_GPa": 58.9}, "ground_state": {"method": "r²SCAN", "program": "dft", "energy_above_hull_meV_per_atom": 0, "band_gap_eV": 0.77, "band_gap_with_spin_orbit_eV": 0.77, "magnetic_order": "ferromagnetic", "kind_of_order_is_decided_in_this_method": false}, "notes_on_the_results": {"notes": ["With 2% less and more volume (steps of 0.02 in ln V), and the shape and atoms relaxed, in the same magnetic order, the pressure changes by +1.27 and −1.08 GPa, which is a bulk modulus of 58.9 GPa. Each 1% of volume changes a by 0.33%, b by 0.26% and c by 0.45%, and the angles too.", "The r²SCAN gap changes by −13 meV when squeezed and by +12 meV when stretched, so dE/d ln V is 0.63 eV and dE/dP is −10.7 meV per GPa.", "The least direct gap changes by −34 meV when squeezed and by +22 meV when stretched. Those make no single slope. The squeezed side alone gives a dE/d ln V of 1.68 eV and the stretched side 1.11, and neither counts as a result.", "The moments are too weak for a slope, at 0.037 μB per atom. From the squeezed cell to the stretched one, the integral of the spin density's size is 0.037, 0.037 and 0.037 μB per atom.", "A slope of under 1 eV in the volume is within the method's error, so even its sign is unsure.", "The remaining notes are on the crystal's structure and ground state.", "The magnetic order is undecided, since the lowest states are too close to rank with confidence. The spins lie 7.0 Å or more apart and hardly couple, so they would be paramagnetic at all but the lowest temperatures.", "The gap depends on the order: in r²SCAN and on the same k-points, another state, with opposed spins and no net moment, has a gap that is 0.09 eV wider.", "Without a U, the gap in r²SCAN of a compound with moments on an open d shell can be several times too narrow."]}, "run_times": {"this_property": ["r²SCAN relaxation in a fixed cell, 11 runs (31 atoms, 100 k-points, spin-polarised): from 1.8 min (5 steps) to 6.9 min (6 steps) on 16 vCPUs, summing to 48 min.", "r²SCAN single point with band energies, 3 runs (31 atoms, 100 k-points, spin-polarised): from 74 s to 2.3 min (both of those: bands at 57 k-points) on 16 vCPUs (Intel Xeon), summing to 5.3 min.", "Together these used 14 vCPU-hours."]}}